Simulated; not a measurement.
{"fragment": "NiCp2", "formula": "NiC10H10", "covered_by": "Si*, 4 in the cell, or 2.6 a nm²", "abbreviations": {"Cp": "cyclopentadienyl, C5H5"}, "face": "NiSi(111)", "about": "Part of a network of reactions for the thermal atomic layer deposition of NiSi on itself. The slab was cut from the crystal at rev-vdW-DF2's lattice (a = 5.156, b = 3.364, c = 5.600 Å), and is 8.2 Å thick, with its lowest 57% of atoms held and Ni and Si outermost. In rev-vdW-DF2 it had the lowest surface energy, by only 1 to 3%, of 39 endings of 9 low-index faces that aren't polar, each in its smallest cell, at chemical potentials midway between those of the film's equilibria with its two neighbouring solids. In rev-vdW-DF2's tests of this slab with Cl, CO and an adatom, a finer k-mesh than the energies' moved an energy of adsorption by up to 0.01 eV (0.8%), a wider cell (where the site was the same) by 0.009 eV (0.7%), and more held layers by 0.03 eV (2.3%), where the percentages are of those energies' mean size.", "method": "Plane-wave PAW DFT in our DFT code. rev-vdW-DF2 made the structures and vibrations, from starts that learned potentials proposed, and r²SCAN+rVV10, optB88-vdW and RPBE are single points on those structures. optB88-vdW is close kin to rev-vdW-DF2, so their agreement shows little. RPBE has no dispersion, so it binds large fragments too weakly, to the slab and to each other. A star marks what is adsorbed. Energies are electronic, with no zero-point energy unless they say so. PET-MAD ran with D3 dispersion. The slab is Ni56Si64, with its lowest 68 atoms held, in a cell of 1.54 nm² by 27.5 Å, with a dipole correction. Its k-mesh is 2×2 shifted for structures and 3×3 shifted for energies, which are extrapolated from a Gaussian smearing of 0.2 eV. Each energy had a search for lower electronic states. rev-vdW-DF2's also tested for a magnet, and the other methods have spin only where it found one. In a bond or a structure the slab's atoms are marked (s) and the layer's (l), and z is from the slab's highest atom under the layer alone. Atoms count as bonded within 1.22 times the sum of their covalent radii plus 0.1 Å, and hollows of different stacking aren't told apart. Wavenumbers are with the slab held still, so by the reduced mass the stretch of a bond to one of its atoms is too low, by up to about half where that atom is much the lighter. The layer is held still too, so the stretch of a heavy atom's bond to one of its light atoms can be several times too low. The layer serves as the surface. Its atoms stay near their places in the lowest arrangement found in which all touch the slab, and none of the slab's moves by over about 1.8 Å. Each energy is taken against that layer alone. Whatever the equation names is added to the whole layer. Whether such a layer would form, or last at a process's temperature, isn't tested here.", "the_layer_alone_in_rev-vdW-DF2": {"copies_by_their_bonds": {"Si to 2 Ni and 3 Si": 4}}, "known_errors": ["Against 9 binding energies of H, O and small molecules on Ru, Rh and Ir, derived from measurements, the mean absolute error was 0.33 eV (29% of the mean size) in rev-vdW-DF2, 0.49 (43%) in r²SCAN+rVV10, 0.33 (29%) in optB88-vdW and 0.29 (25%) in RPBE. In rev-vdW-DF2, all of them were too strong. RPBE's error is mostly that of NH₃ and two alkanes, which it binds too weakly or not at all. In rev-vdW-DF2, 7 differences between them of over 0.2 eV (0.61 on average) were 25% off, and 100% had the right sign. So rev-vdW-DF2 missed our pass mark (0.2 eV and 25%, with differences under 50% off and 85% right in sign). Trends between faces are barely tested. No measured case had a halogen, a precursor or a large ligand, or was on Mo or a compound.", "In all 26 whole reactions that were checked against tabulated enthalpies (of metal halides, carbonyls and RuO₄), all four methods put the way from the gaseous precursor to the film too far uphill, by a mean 1.6 to 1.9 eV a molecule (47% to 57% of the mean size). Their spread doesn't show this error, and how it's shared among the steps is unknown.", "That check is of clean faces. Among spectators only two values were checked, water's binding among O on Ru and CO's barrier to burning among O on Rh (with 0.44 of a layer, against the measured 0.5), and the mean absolute error was 0.18 eV (20% of the mean size) in rev-vdW-DF2, 0.33 (37%) in r²SCAN+rVV10, 0.18 (21%) in optB88-vdW and 0.27 (30%) in RPBE. These are too few for a pass.", "A lower arrangement may exist. A fragment that is no step's reactant has seldom had such a start.", "Of 161 random states and tops on covered faces, a search twice as long from another seed found one lower by over 0.1 eV for 29 (18%), by 1.12 eV at most, and only a higher one for 25. It found one for 1 of the 2 that had none.", "In 14 random cases with no spin in the narrower cells, VASP's r²SCAN+rVV10 gave the saddles' heights over their two ends within 0.008 eV of this program's on average (1.0% of their mean size), and 0.04 eV at worst."], "search": "The learned potential PET-MAD relaxed 112 starts, and then 96 changes to the lowest. The starts brought the free molecule down onto the layer, so a lower form may lie behind a barrier. Another learned potential relaxed the lowest again, with more starts. DFT relaxed 3 of the proposed structures.", "reaction": "NiCp2(g) → NiCp2*", "its_energy_eV": {"covered": {"rev-vdW-DF2": -1.63, "r²SCAN+rVV10": -1.49, "optB88-vdW": -1.61, "RPBE": -0.44, "range": "1.19 eV, 92% of their mean size (0.14 eV without RPBE)", "signs": "agree"}, "clean": {"rev-vdW-DF2": -1.91, "r²SCAN+rVV10": -1.77, "optB88-vdW": -1.91, "RPBE": -0.67}}, "rise_from_the_clean_face_eV": {"rev-vdW-DF2": 0.28, "r²SCAN+rVV10": 0.27, "optB88-vdW": 0.3, "RPBE": 0.23, "range": "0.07 eV, 26% of their mean size (0.03 eV without RPBE)", "signs": "agree"}, "in_rev-vdW-DF2": {"bonded": "C to 1 Si (×2)", "bonded_on_the_clean_face": "C to 1 Si (×2)", "bonds_to_the_slab_Å": {"C14–Si(l)": [1.93], "C16–Si(s)": [1.97]}, "own_bonds_Å": {"Ni1–C2": 2.12, "Ni1–C4": 2.08, "C2–C4": 1.44, "Ni1–C6": 2.09, "C4–C6": 1.42, "Ni1–C8": 2.09, "C6–C8": 1.44, "Ni1–C10": 2.15, "C2–C10": 1.42, "C8–C10": 1.43, "Ni1–C12": 2.01, "C12–C14": 1.51, "C14–C16": 1.56, "Ni1–C18": 2.01, "C16–C18": 1.51, "Ni1–C20": 1.91, "C12–C20": 1.43, "C18–C20": 1.44}, "bader_charge_e": -1.01, "bader_charges_e": {"Ni1": 0.56, "C2": -0.11, "C4": -0.11, "C6": -0.11, "C8": -0.12, "C10": -0.09, "C12": -0.11, "C14": -0.59, "C16": -0.55, "C18": -0.1, "C20": -0.12}, "work_function_eV": {"the_layer_alone": 4.86, "with_it": 4.4}, "structure_Å": "Ni1 0.00 0.00 4.35; C2 0.20 0.95 6.24; H3 0.54 1.97 6.39; C4 -1.16 0.54 5.99; H5 -2.02 1.20 5.94; C6 -1.17 -0.88 5.84; H7 -2.05 -1.50 5.66; C8 0.19 -1.33 5.94; H9 0.52 -2.37 5.85; C10 1.02 -0.21 6.23; H11 2.10 -0.24 6.38; C12 -0.30 1.21 2.77; H13 -0.28 2.29 2.90; C14 -1.47 0.52 2.11; H15 -2.41 0.61 2.68; C16 -0.99 -0.96 1.97; H17 -1.69 -1.69 2.40; C18 0.37 -0.95 2.62; H19 1.01 -1.83 2.61; C20 0.87 0.39 2.69; H21 1.91 0.71 2.74; Si(l) -1.91 1.08 0.32; Si(s) -0.85 -1.33 0.03"}, "run_times": ["a search for a fragment's layers with the learned potential PET-MAD (148 atoms): 4,664 s on 16 vCPUs (AMD EPYC).", "anneals by molecular dynamics, and relaxations with a learned potential, and not DFT (124 atoms): 151 s on one shared H100.", "relaxations with a learned potential, and not DFT, 2 runs (124 to 145 atoms): 2 to 28 s each on one shared H100.", "rev-vdW-DF2 relaxation of a slab in our DFT code, 5 runs (124 to 145 atoms): 128 to 3,335 s each on 16 vCPUs (AMD EPYC, Intel Xeon).", "rev-vdW-DF2 single point on a slab in our DFT code, with a search for lower electronic states, 3 runs (124 atoms): 51 to 592 s each on 16 vCPUs (AMD EPYC).", "a search for a fragment's poses with the learned potential PET-MAD (145 atoms): 2,166 s on 16 vCPUs (Intel Xeon).", "r²SCAN+rVV10 single point on a slab in our DFT code, with a search for lower electronic states, 2 runs (124 to 145 atoms): 375 to 429 s each on 16 vCPUs (AMD EPYC).", "optB88-vdW single point on a slab in our DFT code, with a search for lower electronic states, 2 runs (124 to 145 atoms): 151 to 248 s each on 16 vCPUs (AMD EPYC, Intel Xeon).", "RPBE single point on a slab in our DFT code, with a search for lower electronic states, 2 runs (124 to 145 atoms): 104 to 109 s each on 16 vCPUs (AMD EPYC).", "a run of our DFT code that needed more memory (145 atoms): 1,467 s on 16 vCPUs (Intel Xeon).", "rev-vdW-DF2 single point on a slab in our DFT code, with a search for lower electronic states (145 atoms): 993 s on 32 vCPUs (Intel Xeon).", "rev-vdW-DF2 force constants of an adsorbate by finite differences in our DFT code, 4 runs (145 atoms): 1,355 to 2,042 s each on 16 vCPUs (AMD EPYC, Intel Xeon)."]}